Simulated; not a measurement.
{"formula": "K2SO4", "space_group": "Pnma", "property": "the optical frequencies, with the atoms that move in each", "method": {"name": "lattice dynamics at Γ, starting from the crystal as relaxed in HSE06", "program": "our DFT code", "run_in": "HSE06", "as_run": ["Our DFT code calculated the vibrations at Γ by perturbation theory in HSE06, for the relaxed crystal. The force constants come from a coarser k-mesh than usual, and are corrected by the change that r²SCAN shows between the two."], "in_general": "The harmonic frequencies at the zone centre of the primitive cell are calculated in the ground state's own method and magnetic order, for a metal or an insulator. They leave out the longitudinal shift, anharmonicity and the rest of the zone, so they can't show that a crystal is stable. Against 15 or more crystals' measurements, r²SCAN's and HSE06's highest frequency was typically 2 or 3% off, more if soft. Our DFT code gives the force constants, or VASP the forces on displaced atoms, from which our own scripts take them. The scripts impose the crystal's symmetry and the acoustic sum rule, and find the modes."}, "notes": ["Our DFT code calculated the vibrations at Γ by perturbation theory in HSE06, for the relaxed crystal. The force constants come from a coarser k-mesh than usual, and are corrected by the change that r²SCAN shows between the two."], "caution": "Some of these results are doubtful; see the notes after them.", "structure": {"cell": {"a": 7.524, "b": 5.824, "c": 10.169}, "sites": [["K", "4c", 0.0059, 0.25, 0.203], ["K", "4c", 0.3262, 0.25, 0.9148], ["S", "4c", 0.2698, 0.25, 0.5811], ["O", "4c", 0.1985, 0.25, 0.445], ["O", "4c", 0.4651, 0.25, 0.5789], ["O", "8d", 0.2045, 0.0426, 0.6499]], "relaxed_in": "HSE06", "starting_structure": "a measured one from the Crystallography Open Database"}, "values": {"lowest_optical_vibration_at_Γ_in_cm⁻¹": 19, "highest_vibration_at_Γ_without_the_longitudinal_shift_in_cm⁻¹": 1193}, "notes_on_the_results": {"notes": ["Optical vibrations at Γ in cm⁻¹, each with the element that has the largest share of its kinetic energy: 19 (68% O), 40 (59% O), 55 (62% O), 63 (41% O), 64 (86% O), 67 (51% O), 77 (83% O), 78 (55% O), 80 (60% K), 87 (57% O), 90 (90% O), 93 (46% K), 93 (52% O), 93 (69% K), 95 (42% O), 98 (81% K), 101 (79% O), 102 (45% O), 102 (89% K), 106 (69% K), 107 (54% K), 109 (78% O), 112 (77% K), 112 (52% O), 113 (64% K), 113 (68% K), 119 (62% O), 119 (68% K), 124 (69% K), 124 (48% O), 125 (65% K), 125 (61% K), 129 (76% O), 132 (42% O), 132 (56% O), 135 (65% K), 139 (69% K), 144 (52% K), 146 (68% K), 148 (72% K), 150 (66% K), 158 (69% K), 160 (47% K), 171 (93% K), 173 (90% K), 444 (100% O), 446 (100% O), 446 (100% O), 447 (100% O), 450 (100% O), 452 (100% O), 453 (100% O), 454 (100% O), 614 (77% O), 617 (77% O), 617 (77% O), 617 (78% O), 619 (77% O), 619 (79% O), 621 (77% O), 622 (78% O), 623 (77% O), 624 (81% O), 627 (79% O), 633 (80% O), 1005 (99% O), 1006 (99% O), 1006 (100% O), 1007 (100% O), 1111 (55% O), 1122 (55% O), 1124 (55% O), 1125 (55% O), 1127 (55% O), 1130 (55% O), 1130 (55% O), 1151 (56% O), 1172 (56% O), 1173 (55% O), 1184 (55% O), 1193 (54% O). In a polar crystal these are the transverse frequencies.", "The lowest frequency is too near zero to tell whether the crystal would distort, since for such a vibration a real one under 20 cm⁻¹ can't be told from an imaginary one.", "Each element's frequency in cm⁻¹, if one of its atoms moved in every primitive cell, all in step, with the other atoms held, as a root mean square over sites and directions: K 120, S 824 and O 615. The root mean square of all the frequencies at Γ, with the three acoustic ones as zero, is 563 cm⁻¹."], "on_the_method": {"caveats": ["The lowest frequency is too near zero to tell whether the crystal would distort, since for such a vibration a real one under 20 cm⁻¹ can't be told from an imaginary one."]}}, "run_times": {"this_calculation": ["Our DFT code, HSE06 DFPT Γ-point phonons with their ground state (28 atoms, 12 k-points): 16 min on 32 vCPUs (AMD EPYC).", "Our DFT code, r²SCAN DFPT Γ-point phonons with their ground state, 2 runs (28 atoms): 2.2 min (12 k-points) and 4.5 min (24 k-points) on 16 vCPUs (AMD EPYC).", "Together these used 10 vCPU-hours."]}}